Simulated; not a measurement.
{"formula": "Mn4RhPd3", "space_group": "Pmmm", "property": "magnetic ground state among collinear orders", "method": {"name": "r²SCAN", "program": "dft", "known_error": "On metals of V to Ni other than oxides and halides in our tests, it told rightly whether a magnet has a net moment or is an antiferromagnet in 82 of 96, made strong magnets' net moments 14% too large on average, and gave moments to 13 of 22 that have no magnetic order. Its competing phases and elements may have used any of our builds. Put on one zero, their energies agreed within 0.13 meV per atom in nine of ten, but about one magnetic run in fifty ended in another state."}, "notes": ["The moments are spins alone, and a site's is that within a sphere whose radius is about 0.4 of its atom's shortest bond.", "A label such as Mn1 counts that element's sites, in the structure's order.", "Plain r²SCAN's moments in the antiferromagnetic metals that we tested were about right where the measured ones are large, but 1 to 2 μB too high where those are about 2 μB or less. Plain r²SCAN also gives moments, small or large, to many metals that have no magnetic order.", "r²SCAN's large moments on Mn made several metals' volumes over 5% too large in our tests."], "caution": "Some of these results are doubtful; see the notes after them.", "structure": {"cell": {"a": 2.849, "b": 3.571, "c": 11.421}, "sites": [["Mn", "2q", 0, 0, 0.119], ["Mn", "2q", 0, 0, 0.3731], ["Rh", "1f", 0.5, 0.5, 0], ["Pd", "1h", 0.5, 0.5, 0.5], ["Pd", "2t", 0.5, 0.5, 0.2494]], "relaxed_in": "r²SCAN", "starting_structure": "a calculated one from the Alexandria database"}, "values": {"magnetic_order": "antiferromagnetic", "kind_of_order_is_decided_in_this_method": true, "net_moment_μB_per_formula_unit": 0.0, "site_moments_μB": {"Mn1": [4.01, -4.01], "Mn2": [4.12, -4.12]}, "list_of_orders": [{"order": "the ground state's order (spins opposed in all of the Mn1–Mn1 pairs at 2.72 Å, all of the Mn1–Mn2 pairs at 2.90 Å and half of the Mn1–Mn1 pairs at 3.23 Å)", "energy_meV_per_magnetic_atom": -65}, {"order": "spins opposed in none of the Mn1–Mn1 pairs at 2.72 Å, all of the Mn1–Mn2 pairs at 2.90 Å and none of the Mn1–Mn1 pairs at 3.23 Å", "energy_meV_per_magnetic_atom": -32}, {"order": "spins opposed in all of the Mn1–Mn1 pairs at 2.72 Å, all of the Mn1–Mn2 pairs at 2.90 Å and all of the Mn1–Mn1 pairs at 3.23 Å", "energy_meV_per_magnetic_atom": -27}, {"order": "parallel spins", "energy_meV_per_magnetic_atom": 0}]}, "ground_state": {"method": "r²SCAN", "program": "dft", "energy_above_hull_meV_per_atom": 6}, "notes_on_the_results": {"notes": ["By their coarse meshes of k-points, the list's energies can be several meV off.", "The crystal's relaxation began in space group P4/mmm with 8 atoms in the primitive cell, and didn't keep that symmetry.", "The crystal lies 6 meV per atom above another structure of this formula, one from our own calculations in space group P4/mmm.", "Spins are opposed in all of the Mn1–Mn1 pairs at 2.72 Å and in all at 2.85 Å.", "This is the lowest state found from 34 collinear starts. The list's distances and energies, per Mn, are from rougher runs with fewer k-points, on one structure from earlier in the search, far from the final one. With the two compared states relaxed and with the full k-points, this state lies 102 meV per Mn below parallel spins. The list leaves out further states, from −25 up."]}}